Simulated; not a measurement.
{"formula": "BaCaMgAsP", "space_group": "Cmc2_1", "property": "lattice thermal conductivity", "of": {"temperature_K": 600}, "method": {"name": "the phonons' Boltzmann equation with three-phonon, four-phonon and isotope scattering, and wave-like tunnelling between branches, on forces from r²SCAN+rVV10", "program": "The DFT code, phono3py 4.13 and FourPhonon 1.3, with our own scripts for the force constants", "known_error": "In our test of r²SCAN near 300 K on 44 crystals that are bonded in three dimensions, it lay typically 13% above single crystals' measured values and 50% above polycrystals', and one in ten was off by a factor of 2."}, "notes": ["The crystal is taken as perfectly ordered, and any mixing of its elements on one kind of site, as in a solid solution, would usually lower the conductivity, and greatly if their masses differ widely.", "The conductivity is a mean over directions, for the perfect lattice as it is at 0 K, whether or not that survives to this temperature.", "The force constants were fitted to the forces in 142 randomly displaced supercells, with Born charges found by perturbation theory with r²SCAN.", "The strongest bonds set the cubic forces' share, which says little of a loosely held atom.", "The carriers' medians are weighted by the heat that each mode carries, and that of the free path needn't be the product of the other two. These medians follow whichever modes still carry the heat, so more scattering can raise them.", "Branches are counted from the lowest at each wavevector.", "The phonons' mesh has 810 wavevectors, and a listed mode's share of the heat is that of all its equivalent wavevectors together. The modes nearest Γ also stand for the longer waves that the mesh misses, so their shares, and those of the lowest frequencies, depend on the mesh.", "Tunnelling between branches is in the conductivity, and is left out of the shares of the heat and of the medians.", "Wavevectors q are in the reciprocal axes of the conventional cell. After ≡ comes the shortest equivalent one."], "caution": "The crystal's structure or ground state is in some doubt; see the notes after the results.", "values": {"conductivity_W_per_m_K": 1.4, "conductivity_by_axis_W_per_m_K": {"a": 1.8, "b": 1.1, "c": 1.3}, "isotopically_pure_conductivity_W_per_m_K": 1.4, "conductivity_in_100_nm_grains_W_per_m_K": 1.1, "conductivity_by_axis_within_one_100_nm_grain_W_per_m_K": {"a": 1.5, "b": 0.79, "c": 1.1}, "frequency_below_which_heat_is_carried_in_100_nm_grains_cm-1": {"50%": 54, "90%": 183}, "percent_of_heat_by_the_lowest_three_branches_in_100_nm_grains": 61, "lattice_thermal_diffusivity_mm2_per_s": 0.93, "isochoric_heat_capacity_MJ_per_m3_K": 1.5, "heat_carriers": {"median_free_path_nm": 14, "median_speed_km_per_s": 2.2, "median_lifetime_ps": 5.4, "percent_of_heat_capacity_that_carries_half_the_heat": 0.9}, "frequency_below_which_heat_is_carried_cm-1": {"50%": 46, "90%": 160}, "percent_of_heat_by_frequency_cm-1": {"0 to 25": 19, "25 to 50": 38, "50 to 75": 15, "75 to 100": 9, "100 to 125": 6, "125 to 150": 2, "150 to 175": 2, "175 to 200": 3, "200 to 225": 2, "over 225": 4}, "percent_of_heat_by_branch": {"1": 21, "2": 23, "3": 26, "4": 3, "5": 3, "6": 2, "7 to 30": 22}, "modes_that_carry_the_most_heat": [{"branch": 3, "at": "q = (1/15, 0, 0)", "equivalent_wavevectors": 2, "frequency_cm-1": 26, "speed_km_per_s": 5.0, "lifetime_ps": 35, "percent_of_heat": 4.3}, {"branch": 2, "at": "q = (1/15, 1/3, 1/9)", "equivalent_wavevectors": 8, "frequency_cm-1": 26, "speed_km_per_s": 2.8, "lifetime_ps": 20, "percent_of_heat": 2.7}, {"branch": 3, "at": "q = (0, 1/3, 1/9)", "equivalent_wavevectors": 4, "frequency_cm-1": 37, "speed_km_per_s": 4.4, "lifetime_ps": 13, "percent_of_heat": 2.5}, {"branch": 1, "at": "q = (1/15, 0, 1/9)", "equivalent_wavevectors": 4, "frequency_cm-1": 18, "speed_km_per_s": 2.2, "lifetime_ps": 54, "percent_of_heat": 2.4}, {"branch": 3, "at": "q = (0, 1/3, 0)", "equivalent_wavevectors": 2, "frequency_cm-1": 30, "speed_km_per_s": 4.5, "lifetime_ps": 16, "percent_of_heat": 2.3}, {"branch": 3, "at": "q = (0, 0, 1/9)", "equivalent_wavevectors": 2, "frequency_cm-1": 20, "speed_km_per_s": 3.5, "lifetime_ps": 36, "percent_of_heat": 2.2}, {"branch": 1, "at": "q = (0, 1/3, 0)", "equivalent_wavevectors": 2, "frequency_cm-1": 16, "speed_km_per_s": 2.5, "lifetime_ps": 47, "percent_of_heat": 2.0}, {"branch": 1, "at": "q = (0, 0, 1/9)", "equivalent_wavevectors": 2, "frequency_cm-1": 14, "speed_km_per_s": 2.6, "lifetime_ps": 59, "percent_of_heat": 2.0}], "heat_capacity_weighted_anharmonic_linewidth_percent_of_frequency": 3.4, "cubic_forces_at_classical_thermal_displacements_percent_of_harmonic": 25, "four_phonon_percent_of_heat_carrying_phonons_scattering": 10, "tunnelling_percent_of_conductivity": 11}, "structure": {"cell": {"a": 4.394, "b": 17.381, "c": 7.118}, "sites": [["Ba", "4a", 0, 0.2018, 0], ["Ca", "4a", 0, 0.0287, 0.309], ["Mg", "4a", 0, 0.4066, 0.1412], ["As", "4a", 0, 0.4443, 0.5171], ["P", "4a", 0, 0.1613, 0.5511]], "relaxed_in": "r²SCAN+rVV10", "starting_structure": "a calculated one from the Open Quantum Materials Database"}, "ground_state": {"method": "r²SCAN+rVV10", "program": "dft", "energy_above_hull_meV_per_atom": 4, "magnetic_order": "none"}, "notes_on_the_results": {"notes": ["The conductivity would be 11% higher without four-phonon scattering, and 1% lower in the relaxation-time approximation.", "Our own correction for the longest sound waves, which phono3py's mesh samples poorly, gives 12% of the conductivity.", "The grains' walls are taken to scatter every phonon. The conductivity in grains includes 0.16 W/(m K) of tunnelling, which was calculated again with the walls' scattering added to the modes' widths. The values by axis within one grain include tunnelling.", "Tunnelling isn't calculated again for the mean values without four-phonon scattering and with one isotope of each element, but is held at 0.16 W/(m K).", "By the fitted force constants, the lowest optical mode at Γ is 66 cm⁻¹, with 62% of its kinetic energy on Ba and 22% on As; and the lowest mode of the waves that double the cell, at q = (1, 0, 1/2) ≡ (0, 1, 1/2), is 41 cm⁻¹, with 74% of its kinetic energy on Ba. A mode can be low because its atoms are heavy, so these shares needn't show which atom is held most loosely.", "A separate calculation of its harmonic spectrum, by frozen waves, found no imaginary mode at its own wavevectors.", "The remaining notes are on the crystal's structure and ground state.", "At its size, the gap in r²SCAN+rVV10 is typically 20 to 40% too narrow, by our tests, and can be under half the real one."]}, "run_times": {"this_property": ["Drawing of randomly displaced supercells: 1 s on 4 vCPUs (AMD EPYC).", "r²SCAN+rVV10 single point, 146 runs: from 5 s (30 atoms, 8 k-points) to 27 s (50 atoms, 24 k-points) on 16 vCPUs, summing to 26 min.", "r²SCAN DFPT permittivity and Born charges with their ground state (10 atoms, 120 k-points, further k-points of its own for the field's response): 30 s on 16 vCPUs (AMD EPYC).", "phono3py and FourPhonon, phonon Boltzmann transport with three-phonon scattering and randomly sampled four-phonon processes, after a fit of force constants to given forces (10 atoms, 810 three-phonon q-points): 4.0 min on 16 vCPUs (AMD EPYC).", "Together these used 8.2 vCPU-hours."]}}